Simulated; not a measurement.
{"formula": "Nb14WGe", "space_group": "Cmmm", "property": "plasma frequency and Fermi velocity", "method": {"name": "r²SCAN", "program": "The DFT code and BoltzTraP2 26.3.1", "known_error": "In our tests on 28 metals, its plasma frequencies missed the measured ones by 13% in the median and were mostly too high, most of all in the magnets Fe and FeSn, at 1.7 and 2.6 times the measured."}, "notes": ["BoltzTraP2 interpolated the bands from 13348 irreducible k-points. The sums over the Fermi surface are at 300 K, without spin–orbit coupling. The plasma frequency is Drude's, unscreened. All electrons are taken to have one mean free path λ, which isn't calculated. Correlations that make electrons heavier are left out."], "structure": {"cell": {"a": 6.621, "b": 9.143, "c": 9.329}, "sites": [["Nb", "2a", 0, 0, 0], ["Nb", "2b", 0.5, 0, 0], ["Nb", "4e", 0.25, 0.25, 0], ["Nb", "4f", 0.25, 0.25, 0.5], ["Nb", "8n", 0, 0.2464, 0.2549], ["Nb", "8o", 0.2579, 0, 0.2558], ["W", "2c", 0.5, 0, 0.5], ["Ge", "2d", 0, 0, 0.5]], "relaxed_in": "r²SCAN", "starting_structure": "a calculated one from the Alexandria database"}, "values": {"plasma_frequency_eV": 4.91, "rms_fermi_velocity_1e5_m_per_s": 4.03, "resistivity_times_mean_free_path_1e-16_ohm_m2": 8.89, "lowest_plasma_frequency_eV": 4.02, "highest_plasma_frequency_eV": 6.09, "resistivity_times_mean_free_path_along_best_axis_1e-16_ohm_m2": 5.69, "resistivity_times_mean_free_path_along_worst_axis_1e-16_ohm_m2": 13.9}, "ground_state": {"method": "r²SCAN", "program": "dft", "energy_above_hull_meV_per_atom": 40, "magnetic_order": "none"}, "notes_on_the_results": {"notes": ["The plasma frequency is 6.09 eV along a, 4.38 along b and 4.02 along c, with a root mean square of 4.91. On their own k-mesh, these sums have 1.00 states per eV and atom at the Fermi level.", "The resistivity times λ is 5.69 × 10⁻¹⁶ Ω m² along a, 11.1 along b and 13.9 along c, with a harmonic mean of 8.89."]}, "run_times": {"this_property": ["r²SCAN single point with band energies, 34 runs (16 atoms, 144 k-points): from 23 s (bands at 55 k-points) to 2.2 min (bands at 954 k-points) on 16 vCPUs (Intel Xeon), summing to 49 min.", "BoltzTraP2, band interpolation and Boltzmann transport, 5 runs (16 atoms, 14 bands): from 3 s (55 irreducible k-points) to 34 s (2,316 irreducible k-points) on 4 vCPUs (AMD EPYC), summing to 55 s.", "BoltzTraP2, band interpolation and Boltzmann transport, 2 runs (16 atoms, 14 bands): 2.0 min (6,308 irreducible k-points) and 12 min (13,348 irreducible k-points) on 32 vCPUs (Intel Xeon).", "Together these used 21 vCPU-hours."]}}